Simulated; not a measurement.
{"formula": "LaAgSnSe3", "space_group": "Cmcm", "property": "relaxed structure and formation energy", "method": {"name": "r²SCAN+rVV10", "program": "dft"}, "notes": ["A learned potential took the relaxation's first steps, and DFT finished it. No distortion of lower symmetry was looked for, except any that an order of spins or orbitals brings, so the crystal may be unstable against one.", "The values with spin–orbit coupling rest on a further run, with no atom moved. All the others leave it out.", "The hull is built from a list of measured and predicted phases of these elements, in the same method. Most of those were relaxed by a learned potential and then loosely by DFT, which in a few left the potential's cell as it was.", "In our tests the cohesive energies of 22 transition metals missed by 0.4 eV per atom on average, and a compound carries its elements' errors in proportion.", "A label such as Se1 counts that element's sites, in the structure's order.", "Our list of phases has no other structure of this formula, so none was compared.", "r²SCAN+rVV10 puts Cu's and Ag's filled d levels too high, so such a compound's gap is typically 0.6 to 1.1 eV too narrow, and can close."], "structure": {"cell": {"a": 4.206, "b": 13.524, "c": 11.108}, "sites": [["Ag", "4c", 0, 0.4759, 0.25], ["La", "4a", 0, 0, 0], ["Sn", "4c", 0, 0.7624, 0.25], ["Se", "4c", 0, 0.0978, 0.25], ["Se", "8f", 0, 0.3516, 0.0696]], "relaxed_in": "r²SCAN+rVV10", "before_relaxation": {"source": "a calculated one from the Open Quantum Materials Database", "space_group": "Cmcm", "cell": {"a": 4.199, "b": 13.746, "c": 11.087}, "sites": [["Ag", "4c", 0, 0.4744, 0.25], ["La", "4a", 0, 0, 0], ["Sn", "4c", 0, 0.763, 0.25], ["Se", "4c", 0, 0.0972, 0.25], ["Se", "8f", 0, 0.3516, 0.0675]]}}, "values": {"formation_energy_eV_per_atom": -1.074, "energy_above_hull_meV_per_atom": 126, "cohesive_energy_eV_per_atom": 4.24, "band_gap_eV": 1.34, "gap_is_direct": false, "least_direct_gap_eV": 1.78, "density_g_per_cm3": 6.33, "volume_Å3_per_atom": 26.33, "magnetic_order": "none", "formation_energy_with_spin_orbit_eV_per_atom": -1.07, "band_gap_with_spin_orbit_eV": 1.3, "least_direct_gap_with_spin_orbit_eV": 1.73, "dimensions_of_bonding": 3, "is_polar": false, "nearest_neighbours_Å": {"Ag–Se": 2.62, "La–Se": 3.01, "Sn–Se": 3.06}, "neighbours": {"Ag": "4 Se (2 at 2.62 and 2 at 2.67 Å), 4 La at 3.50 Å and 2 Sn at 3.57 Å [AgSe₄ tetrahedron, angles 100 to 113°]", "La": "6 Se (4 at 3.01 and 2 at 3.08 Å) and 4 Ag at 3.50 Å [LaSe₆ octahedron, angles 87 to 93°]", "Sn": "6 Se (2 at 3.06 and 4 at 3.15 Å) and 2 Ag at 3.57 Å [SnSe₆ trigonal prism]", "Se1": "2 Ag at 2.67 Å (104° apart), 2 Sn at 3.06 Å and 2 La at 3.08 Å", "Se2": "1 Ag at 2.62 Å, 2 La at 3.01 Å and 2 Sn at 3.15 Å"}, "lowest_mixture_of_other_formulas": [{"formula": "La3AgSnSe7", "space_group": "P6_3", "share_of_atoms": 0.667, "formation_energy_eV_per_atom": -1.641, "structure_is_from": "the Materials Project"}, {"formula": "SnSe", "space_group": "Pnma", "share_of_atoms": 0.222, "formation_energy_eV_per_atom": -0.478, "structure_is_from": "the Materials Project"}, {"formula": "Ag", "share_of_atoms": 0.111}], "energy_above_that_mixture_meV_per_atom": 126}, "notes_on_the_results": {"notes": ["Through its 4 Se, Ag shares edges with 4 La and 3 Sn, and corners with 2 Ag (Ag–Se–Ag 104°) and 2 Sn. Through its 6 Se, La shares edges with 4 Ag, 2 La and 2 Sn, and corners with 2 La (La–Se–La 129°) and 8 Sn. Through its 6 Se, Sn shares faces with 2 Sn, edges with 3 Ag and 2 La, and corners with 2 Ag and 8 La.", "The formation energy is relative to fcc Ag, double hcp La, grey Sn and trigonal Se.", "No moments survive from a start with parallel spins.", "The band gap is indirect, from a point near k = (0.17, 0, 0) to the zone-boundary point k = (0.5, 0.5, 0). The least direct gap lies at Γ. Here k is in the reciprocal axes of the conventional cell."], "on_the_method": {"known_error": "On compounds with a large volume per atom in our tests, it missed measured formation enthalpies by 0.06 eV per atom and volumes by 1.7% on average. Its competing phases and elements may have used any of our builds. Put on one zero, their energies agreed within 0.13 meV per atom in nine of ten, but about one magnetic run in fifty ended in another state."}}, "run_times": {"relaxation_and_ground_state": ["The learned potential PET-MAD, first guess at the structure, which DFT may not use (12 atoms): 13 s on 4 vCPUs (AMD EPYC).", "r²SCAN+rVV10 single point, 2 runs (12 atoms): 19 s (24 k-points) and 39 s (40 k-points, spin-polarised) on 4 vCPUs (Intel Xeon).", "r²SCAN+rVV10 relaxation, 2 runs (12 atoms): 13 s (40 k-points, 7 steps) and 19 s (144 k-points, 2 steps) on 16 vCPUs (Intel Xeon).", "r²SCAN+rVV10 single point with band energies, 2 runs (12 atoms, 40 k-points): 11 s (bands at 39 k-points) and 16 s (bands at 53 k-points) on 16 vCPUs (Intel Xeon).", "r²SCAN+rVV10 single point with band energies (12 atoms, 40 k-points, bands at 15 k-points): 31 s on 4 vCPUs (Intel Xeon).", "r²SCAN+rVV10+SOC single point with band energies (12 atoms, 24 k-points, bands at 11 k-points): 20 s on 16 vCPUs (Intel Xeon).", "Together these used 28 vCPU-minutes."]}}